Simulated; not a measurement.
{"formula": "(NH4)2Fe(C2O4)Cl3·2H2O", "space_group": "P2_1/m", "property": "refractive index and optical absorption", "method": {"name": "r²SCAN+U+rVV10 by independent particles, moved to HSE06's gap, without excitons, local fields, phonons or spin–orbit coupling", "program": "dft", "known_error": "We have no test on magnets, and in our tests on 54 other crystals with direct gaps over 1.2 eV, it missed the refractive index measured below the gap by 3% on average."}, "notes": ["In a magnet one shift for all transitions is crude, and those within an ion's own shell, which colour many such crystals, are missing.", "The onsets share the error of HSE06's gap. In our tests on 44 magnetic insulators of 3d metals, HSE06 missed the measured gap, mostly an edge of absorption, by 0.7 eV on average, and was usually too wide.", "The remaining notes are on the crystal's structure and ground state.", "In our tests on oxides, the gap in r²SCAN with a U missed measured ones by 0.5 eV on average, and was about as often too wide as too narrow.", "r²SCAN+U+rVV10 can choose the wrong magnetic order, or give one to a crystal that really has none."], "caution": "The crystal's structure or ground state is in some doubt; see the notes after the results.", "values": {"refractive_index_at_long_wavelengths": 1.64, "electronic_permittivity": 2.68, "refractive_index_at_589_nm": 1.67, "refractive_index_at_589_nm_by_polarisation": {"nearly perpendicular to the ab plane": 1.59, "along b": 1.67, "at 3° from a": 1.75}, "birefringence_at_long_wavelengths": 0.149, "birefringence_at_589_nm": 0.166, "abbe_number": 22, "onset_of_direct_absorption_at_1_per_μm_eV": 3.68, "onset_above_band_gap_eV": 0.15, "onset_of_direct_absorption_at_10_per_μm_eV": 3.83, "direct_absorption_at_589_nm_per_μm": 0, "efficiency_of_an_ideal_solar_cell_0.5_μm_thick_by_direct_absorption_percent": 0.7}, "structure": {"cell": {"a": 8.801, "b": 7.416, "c": 9.122, "beta": 100.65}, "sites": [["N", "2e", 0.1567, 0.25, 0.4097], ["N", "2e", 0.5438, 0.25, 0.0734], ["H", "2e", 0.0662, 0.25, 0.4666], ["H", "2e", 0.2665, 0.25, 0.4789], ["H", "2e", 0.4655, 0.25, 0.6738], ["H", "2e", 0.5472, 0.25, 0.5381], ["H", "2e", 0.4491, 0.25, 0.1233], ["H", "2e", 0.5056, 0.25, 0.9606], ["H", "4f", 0.0654, 0.6407, 0.9009], ["H", "4f", -0.1517, 0.6382, 0.6569], ["H", "4f", 0.3919, 0.6351, 0.8934], ["Fe", "2e", 0.8802, 0.25, 0.8081], ["C", "4f", 0.1944, 0.1457, 0.8165], ["O", "2e", 0.4466, 0.25, 0.5663], ["O", "2e", 0.9439, 0.25, 0.0407], ["O", "4f", 0.062, 0.0718, 0.8133], ["O", "4f", 0.3183, 0.0679, 0.8213], ["Cl", "2e", 0.8355, 0.25, 0.5433], ["Cl", "4f", 0.2856, 0.5125, 0.1769]], "relaxed_in": "r²SCAN+U+rVV10 (U = 2.5 eV on Fe)", "starting_structure": "a measured one from the Crystallography Open Database"}, "ground_state": {"method": "r²SCAN+U+rVV10", "program": "dft", "energy_above_hull_meV_per_atom": 59, "magnetic_order": "antiferromagnetic"}, "notes_on_the_results": {"notes": ["Every transition is moved up by 0.98 eV, which makes the least direct gap 3.54 eV, as in HSE06. That is also its band gap, to within 0.02 eV.", "The transition across r²SCAN+U+rVV10's least direct gap, at Γ, is forbidden or nearly so: its Kane energy 2|p|²/m is under 0.01 eV. The first transition at that point whose mean Kane energy is 1 eV or more lies 2.78 eV higher.", "The polarisations' onsets lie close together: their spread, from where one reaches 1 per μm to where all do, is 0.03 eV.", "Up to 11 eV, the mean ε₂, smoothed by 0.1 eV, has 7 peaks, of which the lowest in energy and the most prominent are 0.94 at 4.0 eV, 1.3 at 4.6 eV, 2.0 at 6.3 eV and 2.3 at 9.2 eV.", "The remaining notes are on the crystal's structure and ground state.", "The crystal's relaxation moved far from the starting structure."]}, "run_times": {"this_property": ["HSE06 single point with band energies (52 atoms, 18 k-points, bands at 7 k-points, spin-polarised): 81 s on 32 vCPUs (Intel Xeon).", "r²SCAN+U+rVV10 single point with independent-particle optics (52 atoms, 72 k-points, 248 bands, k·p interpolation between the k-points, spin-polarised): 6.2 min on 16 vCPUs (Intel Xeon).", "r²SCAN+U+rVV10 single point with independent-particle optics (52 atoms, 72 k-points, 1 k-point for the optics, 86 empty bands, spin-polarised): 3.5 min on 16 vCPUs (Intel Xeon).", "Together these used 3.3 vCPU-hours."]}}